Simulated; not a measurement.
{"formula": "GaAl3P4", "space_group": "P-43m", "property": "self-trapping of a carrier as a small polaron", "of": {"carrier": "hole"}, "method": {"name": "r²SCAN supercell at one k-point, searched from several distortions in PBEsol, with the carrier's self-interaction avoided by taking its energy from an orbital of the distorted, neutral cell and its forces from a run with a twentieth of it", "program": "VASP 6.6.1, with our DFT code for the permittivities", "known_error": "In 34 cases in oxides and halides, of which only three were free holes, it agreed with measurement on whether a carrier traps itself."}, "notes": ["A starting distortion around a single atom was calculated for P, and for no other element.", "The remaining notes are on the crystal's structure and ground state.", "The gap in r²SCAN is typically 20 to 30% too narrow, by our tests."], "structure": {"cell": {"a": 5.474}, "sites": [["Ga", "1a", 0, 0, 0], ["Al", "3c", 0, 0.5, 0.5], ["P", "4e", 0.2502, 0.2502, 0.2502]], "relaxed_in": "r²SCAN", "starting_structure": "an ordered model of a disordered alloy, made by putting other elements into a structure from the Materials Project or the Crystallography Open Database and relaxing it with the learned potential PET-OMat"}, "values": {"trapping_energy_eV": 0.0}, "ground_state": {"method": "r²SCAN", "program": "our DFT code", "energy_above_hull_meV_per_atom": 3, "magnetic_order": "none"}, "notes_on_the_results": {"notes": ["The supercell has 48 atoms, and its images lie 9.5 Å apart. In that cell, at one mean-value k-point, away from Γ, VASP relaxed one starting distortion with PBEsol, in which it never bound the hole, and then that one with r²SCAN. In r²SCAN, at that k-point, the undistorted cell's highest filled orbital is 80% on P, 11% on Al and 10% on Ga, counting only what lies within spheres about the atoms.", "No self-trapped hole was found. From the likeliest starting structure it spread too far to count as localised in both functionals, even when the forces that it exerts on the atoms were artificially increased. So the trapping energy is given as 0. A large polaron, wider than the cell, isn't ruled out."]}, "run_times": {"this_property": ["Our DFT code, r²SCAN single point (8 atoms, 54 k-points): 3 s on 4 vCPUs (AMD EPYC 9R45).", "Our DFT code, r²SCAN DFPT Γ-point phonons, permittivity and Born charges with their ground state (8 atoms, 5×5×5 k-mesh, 5×5×5 k-mesh for the density and further k-points of its own for the field's response): 39 s on 4 vCPUs (Intel Xeon 6975P-C)."]}}